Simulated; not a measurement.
{"formula": "C34H26O4", "space_group": "P-1", "property": "electric field gradients and quadrupole couplings", "method": {"name": "r²SCAN+rVV10", "program": "dft", "known_error": "In our tests on 74 crystals, 83 quadrupole couplings of various elements lay typically 10% from the measured ones, and within 25% four times in five, though small ones can be far off."}, "notes": ["The gradients are for atoms at rest. Vzz is the tensor's principal value of largest size. A coupling is the size of eQVzz/h, for the isotope's tabulated quadrupole moment Q (Stone, IAEA, INDC(NDS)-0833, 2021). A site's number counts its element's sites in the structure's order.", "Our tests had no ²H. Where water or a CH₃, NH₃ or NH₄ group turns, a measured coupling is an average, and can be far smaller."], "caution": "Some of these results are doubtful; see the notes after them.", "values": {"sites": {"C1": {"Vzz_1e21_V_per_m2": 3.13, "asymmetry": 0.47}, "C2": {"Vzz_1e21_V_per_m2": 3.12, "asymmetry": 0.14}, "C3": {"Vzz_1e21_V_per_m2": 0.77, "asymmetry": 0.8}, "C4": {"Vzz_1e21_V_per_m2": 4.31, "asymmetry": 0.18}, "C5": {"Vzz_1e21_V_per_m2": 2.9, "asymmetry": 0.15}, "C6": {"Vzz_1e21_V_per_m2": 3.1, "asymmetry": 0.24}, "C7": {"Vzz_1e21_V_per_m2": 3.27, "asymmetry": 0.45}, "C8": {"Vzz_1e21_V_per_m2": 2.23, "asymmetry": 0.65}, "C9": {"Vzz_1e21_V_per_m2": 4.32, "asymmetry": 0.19}, "C10": {"Vzz_1e21_V_per_m2": -0.61, "asymmetry": 0.83}, "C11": {"Vzz_1e21_V_per_m2": 1.93, "asymmetry": 0.97}, "C12": {"Vzz_1e21_V_per_m2": 3.38, "asymmetry": 0.01}, "C13": {"Vzz_1e21_V_per_m2": 0.74, "asymmetry": 0.52}, "C14": {"Vzz_1e21_V_per_m2": 3.06, "asymmetry": 0.17}, "C15": {"Vzz_1e21_V_per_m2": -0.64, "asymmetry": 0.84}, "C16": {"Vzz_1e21_V_per_m2": -2.2, "asymmetry": 0.54}, "C17": {"Vzz_1e21_V_per_m2": 2.86, "asymmetry": 0.17}, "H1": {"Vzz_1e21_V_per_m2": 2.91, "asymmetry": 0.06, "isotope": "2H", "quadrupole_coupling_size_MHz": 0.201, "highest_NQR_line_MHz": 0.154}, "H2": {"Vzz_1e21_V_per_m2": 2.76, "asymmetry": 0.03, "isotope": "2H", "quadrupole_coupling_size_MHz": 0.191, "highest_NQR_line_MHz": 0.144}, "H3": {"Vzz_1e21_V_per_m2": 2.71, "asymmetry": 0.03, "isotope": "2H", "quadrupole_coupling_size_MHz": 0.187, "highest_NQR_line_MHz": 0.142}, "H4": {"Vzz_1e21_V_per_m2": 2.88, "asymmetry": 0.05, "isotope": "2H", "quadrupole_coupling_size_MHz": 0.199, "highest_NQR_line_MHz": 0.152}, "H5": {"Vzz_1e21_V_per_m2": 2.69, "asymmetry": 0.02, "isotope": "2H", "quadrupole_coupling_size_MHz": 0.186, "highest_NQR_line_MHz": 0.14}, "H6": {"Vzz_1e21_V_per_m2": 2.77, "asymmetry": 0.02, "isotope": "2H", "quadrupole_coupling_size_MHz": 0.192, "highest_NQR_line_MHz": 0.145}, "H7": {"Vzz_1e21_V_per_m2": 2.73, "asymmetry": 0.04, "isotope": "2H", "quadrupole_coupling_size_MHz": 0.188, "highest_NQR_line_MHz": 0.143}, "H8": {"Vzz_1e21_V_per_m2": 2.77, "asymmetry": 0.06, "isotope": "2H", "quadrupole_coupling_size_MHz": 0.191, "highest_NQR_line_MHz": 0.146}, "H9": {"Vzz_1e21_V_per_m2": 2.91, "asymmetry": 0.06, "isotope": "2H", "quadrupole_coupling_size_MHz": 0.201, "highest_NQR_line_MHz": 0.154}, "H10": {"Vzz_1e21_V_per_m2": 2.78, "asymmetry": 0.02, "isotope": "2H", "quadrupole_coupling_size_MHz": 0.192, "highest_NQR_line_MHz": 0.145}, "H11": {"Vzz_1e21_V_per_m2": 2.78, "asymmetry": 0.03, "isotope": "2H", "quadrupole_coupling_size_MHz": 0.192, "highest_NQR_line_MHz": 0.145}, "H12": {"Vzz_1e21_V_per_m2": 2.79, "asymmetry": 0.06, "isotope": "2H", "quadrupole_coupling_size_MHz": 0.193, "highest_NQR_line_MHz": 0.147}, "H13": {"Vzz_1e21_V_per_m2": 2.69, "asymmetry": 0.01, "isotope": "2H", "quadrupole_coupling_size_MHz": 0.186, "highest_NQR_line_MHz": 0.14}, "O1": {"Vzz_1e21_V_per_m2": -19.4, "asymmetry": 0.36, "Vzz_axis": "at 90° to its shortest bond (to C)", "isotope": "17O", "quadrupole_coupling_size_MHz": 12.0, "highest_NQR_line_MHz": 3.52}, "O2": {"Vzz_1e21_V_per_m2": -19.1, "asymmetry": 0.36, "Vzz_axis": "at 90° to its shortest bond (to C)", "isotope": "17O", "quadrupole_coupling_size_MHz": 11.9, "highest_NQR_line_MHz": 3.47}}}, "structure": {"cell": {"a": 5.92, "b": 9.163, "c": 10.882, "alpha": 85.63, "beta": 80.9, "gamma": 88.28}, "sites": [["C", "2i", 0.0088, 0.2183, 0.2934], ["C", "2i", 0.0104, 0.6342, 0.251], ["C", "2i", 0.0539, 0.1827, 0.1597], ["C", "2i", 0.0835, 0.1982, 0.5103], ["C", "2i", 0.0686, 0.6075, 0.1262], ["C", "2i", 0.1184, 0.7065, 0.4494], ["C", "2i", 0.1431, 0.1676, 0.3776], ["C", "2i", 0.1761, 0.6807, 0.317], ["C", "2i", 0.1907, 0.6859, 0.6695], ["C", "2i", 0.2189, 0.053, 0.1386], ["C", "2i", 0.2451, 0.6477, 0.5366], ["C", "2i", 0.2894, 0.6327, 0.0637], ["C", "2i", 0.351, 0.0736, 0.3441], ["C", "2i", 0.3988, 0.7039, 0.2545], ["C", "2i", 0.4248, 0.0718, 0.2037], ["C", "2i", 0.4249, 0.5465, 0.5088], ["C", "2i", 0.4533, 0.6823, 0.1284], ["H", "2i", 0.0605, 0.4336, 0.9218], ["H", "2i", 0.1087, 0.8355, 0.8717], ["H", "2i", 0.123, 0.2812, 0.1042], ["H", "2i", 0.1622, 0.3843, 0.7017], ["H", "2i", 0.1308, 0.9518, 0.1759], ["H", "2i", 0.2723, 0.0435, 0.0385], ["H", "2i", 0.315, 0.9623, 0.3862], ["H", "2i", 0.3324, 0.6149, 0.9653], ["H", "2i", 0.3753, 0.295, 0.9195], ["H", "2i", 0.447, 0.0151, 0.8159], ["H", "2i", 0.4883, 0.1088, 0.3909], ["H", "2i", 0.474, 0.2557, 0.6957], ["H", "2i", 0.5059, 0.1757, 0.1685], ["O", "2i", 0.1971, 0.1421, 0.5872], ["O", "2i", 0.3107, 0.6369, 0.7453]], "relaxed_in": "r²SCAN+rVV10", "starting_structure": "a measured one from the Crystallography Open Database"}, "ground_state": {"method": "r²SCAN+rVV10", "program": "dft", "energy_above_hull_meV_per_atom": 226, "magnetic_order": "none"}, "notes_on_the_results": {"notes": ["By Löwdin's projections, O1's p orbital along the axis of Vzz holds 1.86 electrons, and the two across it 1.42 each on average; O2's p orbital along the axis of Vzz holds 1.86 electrons, and the two across it 1.42 each on average. These counts move charge from anions to cations, so they compare only between sites with like neighbours, and to about 0.03 electron. In our tests such counts followed large changes of a gradient, but not always those of about 10%.", "Where the asymmetry is near 1, Vzz's sign and axis say little.", "The remaining notes are on the crystal's structure and ground state.", "Its volume ends 6% smaller than in the measured structure from which it began. The calculation leaves out thermal and zero-point expansion.", "In our tests on crystals of molecules, so narrow a gap in r²SCAN+rVV10 was typically 25 to 40% narrower than HSE06's, which may itself be too narrow."]}, "run_times": {"this_property": ["r²SCAN+rVV10 single point with electric field gradients (64 atoms, 72 k-points): 27 s on 16 vCPUs (AMD EPYC).", "r²SCAN+rVV10 single point (64 atoms, 72 k-points): 41 s on 16 vCPUs (AMD EPYC).", "Together these used 18 vCPU-minutes."]}}